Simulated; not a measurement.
{"formula": "Ba2ZnSbS5", "space_group": "Cmc2_1", "property": "relaxed structure and formation energy", "method": {"name": "r²SCAN+rVV10", "program": "dft"}, "notes": ["A learned potential took the relaxation's first steps, and DFT finished it. No distortion of lower symmetry was looked for, except any that an order of spins or orbitals brings, so the crystal may be unstable against one.", "The values with spin–orbit coupling rest on a further run, with no atom moved. All the others leave it out.", "The hull is built from a list of measured and predicted phases of these elements, in the same method. Most of those were relaxed by a learned potential and then loosely by DFT, which in a few left the potential's cell as it was.", "The states at the Fermi level are averaged over about 0.1 eV.", "A label such as Ba1 counts that element's sites, in the structure's order.", "The formation energy is relative to bcc Ba, hcp Zn, rhombohedral Sb and orthorhombic S₈.", "Our list of phases has no other structure of this formula, so none was compared."], "values": {"formation_energy_eV_per_atom": -1.383, "energy_above_hull_meV_per_atom": 85, "cohesive_energy_eV_per_atom": 4.08, "band_gap_eV": 0.0, "states_at_fermi_level_per_eV_per_atom": 0.31, "unenhanced_sommerfeld_coefficient_mJ_per_K2_per_mol_of_atoms": 0.72, "density_g_per_cm3": 4.53, "volume_Å3_per_atom": 25.32, "magnetic_order": "none", "formation_energy_with_spin_orbit_eV_per_atom": -1.38, "band_gap_with_spin_orbit_eV": 0.0, "states_at_fermi_level_with_spin_orbit_per_eV_per_atom": 0.31, "dimensions_of_bonding": 3, "is_polar": true, "nearest_neighbours_Å": {"Zn–S": 2.26, "Sb–S": 2.5, "Ba–S": 3.06}, "neighbours": {"Ba1": "8 S at 3.06 to 3.58 Å", "Ba2": "8 S at 3.06 to 3.47 Å", "Zn": "4 S (1 at 2.26, 2 at 2.36 and 1 at 2.56 Å) [ZnS₄, with angles of 99, 100, 116 and 120°]", "Sb": "6 S at 2.50 to 2.75 Å [SbS₆ octahedron, uneven bonds, angles 80 to 100°]", "S1": "2 Zn at 2.36 Å (120° apart), 1 Sb at 2.75 Å and 2 Ba at 3.47 and 3.58 Å", "S2": "2 Sb at 2.67 Å (100° apart) and 3 Ba (1 at 3.17 and 2 at 3.22 Å)", "S3": "1 Zn at 2.56 Å, 2 Sb at 2.70 Å and 3 Ba (1 at 3.36 and 2 at 3.47 Å)", "S4": "1 Sb at 2.50 Å and 4 Ba (2 at 3.18 and 2 at 3.19 Å)", "S5": "1 Zn at 2.26 Å and 4 Ba at 3.06 Å"}, "shortest_distances_of_other_pairs_Å": {"Zn–Sb": 3.56, "Ba–Zn": 3.85, "Ba–Sb": 3.9}, "lowest_mixture_of_other_formulas": [{"formula": "Ba3Sb2S7", "space_group": "C2/c", "share_of_atoms": 0.667, "formation_energy_eV_per_atom": -1.464, "structure_is_from": "the Materials Project"}, {"formula": "ZnS", "space_group": "F-43m", "share_of_atoms": 0.167, "formation_energy_eV_per_atom": -0.973, "structure_is_from": "the Materials Project"}, {"formula": "Ba2ZnS3", "space_group": "Pnma", "share_of_atoms": 0.167, "formation_energy_eV_per_atom": -1.981, "structure_is_from": "the Materials Project"}], "energy_above_that_mixture_meV_per_atom": 85}, "structure": {"cell": {"a": 4.092, "b": 18.042, "c": 12.346}, "sites": [["Ba", "4a", 0, 0.1079, 0], ["Ba", "4a", 0, 0.125, 0.3837], ["Zn", "4a", 0, 0.4393, 0.2451], ["Sb", "4a", 0, 0.214, 0.6714], ["S", "4a", 0, 0.0623, 0.6494], ["S", "4a", 0, 0.282, 0.033], ["S", "4a", 0, 0.3047, 0.3118], ["S", "4a", 0, 0.3518, 0.6894], ["S", "4a", 0, 0.5, 0.4053]], "relaxed_in": "r²SCAN+rVV10", "before_relaxation": {"source": "a calculated one from the Alexandria database", "space_group": "Cmc2_1", "cell": {"a": 4.131, "b": 18.381, "c": 12.562}, "sites": [["Ba", "4a", 0, 0.1086, 0], ["Ba", "4a", 0, 0.1237, 0.3819], ["Zn", "4a", 0, 0.4352, 0.2452], ["Sb", "4a", 0, 0.2149, 0.669], ["S", "4a", 0, 0.0666, 0.6485], ["S", "4a", 0, 0.2809, 0.0309], ["S", "4a", 0, 0.3028, 0.3085], ["S", "4a", 0, 0.3523, 0.6881], ["S", "4a", 0, 0.4981, 0.4025]]}}, "notes_on_the_results": {"notes": ["Through its 8 S, Ba1 shares faces with 3 Ba, edges with 3 Ba, 2 Zn and 3 Sb, and corners with 4 Ba, 2 Zn and 3 Sb. Through its 8 S, Ba2 shares faces with 3 Ba and 1 Sb, edges with 3 Ba and 2 Sb, and corners with 4 Ba, 5 Zn and 2 Sb. Through its 4 S, Zn shares edges with 2 Ba and 2 Sb, and corners with 7 Ba and 2 Zn (Zn–S–Zn 120°). Through its 6 S, Sb shares a face with 1 Ba, edges with 5 Ba, 2 Zn and 2 Sb, and corners with 5 Ba.", "No lower state came from starting with parallel spins."], "on_the_method": {"known_error": "On compounds with a large volume per atom in our tests, it missed measured formation enthalpies by 0.06 eV per atom and volumes by 1.7% on average. Its competing phases and elements may have used any of our builds. Put on one zero, their energies agreed within 0.13 meV per atom in nine of ten, but about one magnetic run in fifty ended in another state."}}, "run_times": {"relaxation_and_ground_state": ["The learned potential PET-MAD, first guess at the structure, which DFT may not use (18 atoms): 14 s on 4 vCPUs (AMD EPYC).", "r²SCAN+rVV10 single point (18 atoms, 20 k-points, spin-polarised): 32 s on 4 vCPUs (AMD EPYC).", "r²SCAN+rVV10 single point, 4 runs (18 atoms): from 12 s (80 k-points, light settings) to 20 s (192 k-points) on 16 vCPUs (AMD EPYC), summing to 65 s.", "r²SCAN+rVV10 relaxation (18 atoms, 80 k-points, 9 steps): 47 s on 16 vCPUs (AMD EPYC).", "r²SCAN+rVV10 single point with band energies (18 atoms, 120 k-points, bands at 118 k-points): 26 s on 16 vCPUs (AMD EPYC).", "r²SCAN+rVV10 single point with density of states (18 atoms, 81 k-points, 648-point k-mesh for the density of states): 33 s on 16 vCPUs (AMD EPYC).", "r²SCAN+rVV10+SOC single point with density of states (18 atoms, 81 k-points, 648-point k-mesh for the density of states): 97 s on 16 vCPUs (AMD EPYC).", "Together these used 75 vCPU-minutes."]}}